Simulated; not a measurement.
{"guest": "N", "face": "Rh(111)", "about": "N on the face and between the atoms under it. That bears on whether it gathers at the face of a growing film of Rh, or is buried in it. The face was cut from the crystal with a = 3.81 Å. In r²SCAN+rVV10 a thinner clean slab has a lower magnetic state, which isn't used.", "coverage": "3 N atoms in the cell, or 5.3 on each nm². One goes under the face while the others stay on their sites.", "method": "Plane-wave PAW DFT in VASP 6.6.1, with its usual datasets at 450 eV. rev-vdW-DF2 made the structures, from the proposals of the learned potential PET-MAD. RPBE, BEEF-vdW and r²SCAN+rVV10 are single points on those, with all lengths scaled to each one's own lattice. The face is an ideal one, in a small cell with no other defect, and energies are electronic unless they say otherwise. The slab is Rh54, 10.9 Å thick with its lowest 18 atoms held, in a cell of 0.56 nm² by 24.5 Å. Its k-mesh is 3×3 for structures and 4×4 shifted for energies, which are extrapolated from a Gaussian smearing of 0.2 eV, and have a dipole correction. The slab's runs have no spin, and each state was tested for a magnet from one start in rev-vdW-DF2. Against rev-vdW-DF2's, lengths are +1.2% in RPBE, +1.2% in BEEF-vdW, -0.3% in r²SCAN+rVV10. A depth is measured from the surface that a ball of radius 4 Å traces as it rolls over the film's nuclei. An atom is on the face where that is negative, shallow down to 2.15 Å, and deep from there to 4.3 Å.", "search": "PET-MAD relaxed 64 layers on the lone atom's sites, and DFT 1 of them. The layer is the lowest whose atoms all stay apart and on the face. The atom that goes under is PET-MAD's most weakly bound, among those whose removal moves no other by over 0.9 Å, if there are any. PET-MAD relaxed 205 starts of that atom, on the face and under it, and found 33 minima that leave the other atoms on their sites. DFT relaxed the lowest few of each zone. A zone's state is the lowest that ended there. Any structure in which whole planes of the film had slid was set aside, even if lower, since these values are for the unfaulted film. PET-MAD then tried 96 bands between near minima, and 48 pushes of the atom. A top is the highest saddle that DFT converged on the lowest route that was found between two states, and was followed down on both sides. A route may begin at any site on the face whose depth is less than −0.8 Å, since moves along the face are taken to be easier. A lower state or route may exist, and a hop this near the face needn't have the bulk's barrier. Last, as a test, each buried state with a film atom over 0.6 Å off its clean site was shaken at random, by about 0.08 Å an atom, and relaxed again. One such shake can miss an unstable state.", "known_errors": ["Our check against measurements, mostly quoted ones, had only lone atoms in pure metals, with no halogen and only two on a lattice site. It added the interstitials' zero-point energies. For the deepest H's energy against the enthalpy of solution in the bulk, in 14 cases (H), rev-vdW-DF2 was off by a mean 0.11 eV (24% of their mean size), and by 21% in the changes between them, which met our mark. The first figure is 42% in RPBE, 52% in BEEF-vdW and 23% in r²SCAN+rVV10. For the face's state against the deepest, beside the enthalpy of segregation, in 15 cases (C, S, Si and H), rev-vdW-DF2 was off by a mean 0.29 eV (23% of their mean size), and by 56% in the changes between them, which missed our mark. The first figure is 25% in RPBE, 25% in BEEF-vdW and 30% in r²SCAN+rVV10. Those on a lattice site were off by 0.70 eV (50%) and 0.75 eV (79%), against measurements that we had marked beforehand as weak.", "For the barriers against measured ones, most of which are of diffusion in the bulk and were set beside the inner hop's, in 15 cases (C, H, N and O), rev-vdW-DF2 was off by a mean 0.24 eV (18% of their mean size), and by 34% in the changes between them, which missed our mark. The first figure is 17% in RPBE, 19% in BEEF-vdW and 19% in r²SCAN+rVV10.", "In random samples, the differences between a case's states and tops moved by a mean 0.01 eV (1% of their mean size) and at most 0.10 eV, in 174 cases, with two more k-points each way in rev-vdW-DF2. Lone atoms' formation energies then moved by a mean 0.01 eV (1% of their mean size) and at most 0.14 eV, in 171 cases. The Bader charges' grid wasn't tested.", "Our DFT code, a second code with its own datasets, differed on the energies between states and tops by a mean 0.02 eV (1% of their mean size) and at most 0.14 eV, in 122 cases, and in r²SCAN+rVV10 by a mean 0.02 eV (1% of their mean size) and at most 0.15 eV, in 122 cases. It didn't repeat the formation energies.", "On lattice sites, a larger slab moved those differences in rev-vdW-DF2 by a mean 0.11 eV (13% of their mean size) and at most 0.53 eV, in 18 cases, and the formation energies by a mean 0.09 eV (5% of their mean size) and at most 0.59 eV, in 20 cases.", "Between the atoms, a larger slab moved those differences in rev-vdW-DF2 by a mean 0.08 eV (4% of their mean size) and at most 0.37 eV, in 9 cases, and the formation energies by a mean 0.05 eV (4% of their mean size) and at most 0.20 eV, in 9 cases.", "With three times the starts, on the same potential, 1 of 119 states and 1 of 15 tops were new or over 0.05 eV lower."], "states": {"on the face": {"mean_formation_energy_eV": {"from": "NH3 less 3/2 H2, in the gas", "rev-vdW-DF2": 0.45, "RPBE": 0.8, "BEEF-vdW": 0.65, "r²SCAN+rVV10": 0.55, "range": "0.35 eV, 57% of their mean size", "signs": "agree"}, "in_rev-vdW-DF2": {"depth_Å": -1.37, "height_over_the_clean_face's_outermost_atoms_Å": 1.15, "nearest_neighbours_Å": {"Rh": [1.9, 1.9, 1.9]}, "nearest_other_guest_Å": 4.66, "bader_charge_e": -0.62, "largest_move_of_a_film_atom_Å": 0.08, "strain_energy_of_the_film_without_its_guests_on_the_structures_mesh_eV": 0.29, "wavenumbers_cm-1": "460 464 564", "it_and_its_neighbours_Å": "N 0.00 0.00 1.15; Rh 1.36 -0.78 0.07; Rh 0.00 1.57 0.07; Rh -1.36 -0.78 0.07; N -4.04 2.33 1.15; N 0.00 4.66 1.15"}}, "shallow": {"energy_over_that_on_the_face_eV": {"rev-vdW-DF2": 1.38, "RPBE": 1.41, "BEEF-vdW": 1.3, "r²SCAN+rVV10": 1.32, "range": "0.11 eV, 8% of their mean size", "signs": "agree"}, "in_rev-vdW-DF2": {"depth_Å": 1.53, "height_over_the_clean_face's_outermost_atoms_Å": -1.14, "nearest_neighbours_Å": {"Rh": [1.83, 1.91, 1.91, 1.92]}, "nearest_other_guest_Å": 3.88, "bader_charge_e": -0.69, "largest_move_of_a_film_atom_Å": 0.68, "strain_energy_of_the_film_without_its_guests_on_the_structures_mesh_eV": 1.56, "wavenumbers_cm-1": "546 563 768", "it_and_its_neighbours_Å": "N 0.00 0.00 -1.14; Rh -0.08 0.04 0.68; Rh 0.00 -1.64 -2.12; Rh 1.42 0.81 -2.12; Rh -1.41 0.81 -2.16; N -1.37 -3.87 1.14; N 2.71 -1.57 1.15"}}, "deep": {"energy_over_that_on_the_face_eV": {"rev-vdW-DF2": 1.84, "RPBE": 1.91, "BEEF-vdW": 1.81, "r²SCAN+rVV10": 1.93, "range": "0.12 eV, 6% of their mean size", "signs": "agree"}, "in_rev-vdW-DF2": {"depth_Å": 3.23, "height_over_the_clean_face's_outermost_atoms_Å": -3.19, "nearest_neighbours_Å": {"Rh": [1.99, 1.99, 1.99, 2.01, 2.02, 2.02]}, "nearest_other_guest_Å": 4.67, "bader_charge_e": -0.82, "largest_move_of_a_film_atom_Å": 0.23, "strain_energy_of_the_film_without_its_guests_on_the_structures_mesh_eV": 0.96, "wavenumbers_cm-1": "475 475 499", "it_and_its_neighbours_Å": "N 0.00 0.00 -3.19; Rh 1.39 0.83 -2.02; Rh -0.03 -1.62 -2.02; Rh -1.43 0.82 -2.07; Rh 1.40 -0.81 -4.38; Rh -0.01 1.64 -4.37; Rh -1.43 -0.81 -4.37; N -1.37 0.79 1.21; N 2.69 3.11 1.18"}}}, "barriers": {"rates": "By transition-state theory for one atom, at kT/h over the highest in free energy of the top and the two states, with no tunnelling or count of equivalent paths. Only that atom vibrates, harmonically and as in rev-vdW-DF2, with modes under 50 cm⁻¹ raised to that. At a top it has the two modes across its own motion.", "°C": [200, 300, 400], "from the face to the shallow state": {"route": "PET-MAD's route has 2 saddles, of which DFT tried the highest 2. DFT tried the tops of 2 routes.", "inward": {"barrier_eV": {"rev-vdW-DF2": 1.96, "RPBE": 1.91, "BEEF-vdW": 1.81, "r²SCAN+rVV10": 1.99, "range": "0.18 eV, 9% of their mean size"}, "rev-vdW-DF2_zero_point_change_to_the_top_eV": -0.01, "rev-vdW-DF2_prefactor_at_300_°C_per_s": "6.6e+12", "log10_rate_constant_per_s": {"rev-vdW-DF2": [-8.0, -4.3, -1.8], "RPBE": [-7.5, -3.9, -1.4], "BEEF-vdW": [-6.4, -3.0, -0.6], "r²SCAN+rVV10": [-8.3, -4.6, -2.0], "range": [1.9, 1.6, 1.4]}}, "outward": {"barrier_eV": {"rev-vdW-DF2": 0.58, "RPBE": 0.5, "BEEF-vdW": 0.51, "r²SCAN+rVV10": 0.67, "range": "0.17 eV, 30% of their mean size"}, "rev-vdW-DF2_zero_point_change_to_the_top_eV": -0.03, "rev-vdW-DF2_prefactor_at_300_°C_per_s": "8.9e+12", "log10_rate_constant_per_s": {"rev-vdW-DF2": [7.0, 8.1, 8.9], "RPBE": [7.9, 8.8, 9.5], "BEEF-vdW": [7.8, 8.7, 9.4], "r²SCAN+rVV10": [6.1, 7.3, 8.2], "range": [1.8, 1.5, 1.3]}}, "top_in_rev-vdW-DF2": {"depth_Å": -0.02, "height_over_the_clean_face's_outermost_atoms_Å": 0.11, "nearest_neighbours_Å": {"Rh": [1.78, 1.88, 1.88]}, "nearest_other_guest_Å": 3.64, "bader_charge_e": -0.73, "largest_move_of_a_film_atom_Å": 1.16, "strain_energy_of_the_film_without_its_guests_on_the_structures_mesh_eV": 2.2, "wavenumbers_cm-1": "552 805", "it_and_its_neighbours_Å": "N 0.00 0.00 0.11; Rh -1.33 0.66 1.09; Rh 1.80 0.55 0.12; Rh 0.31 -1.85 -0.02; N 3.19 1.39 1.18; N -1.00 3.63 1.13"}, "minima_on_its_two_sides_in_rev-vdW-DF2": {"outer": {"is": "on the face", "depth_Å": -1.39, "eV_against_the_top_on_the_structures_mesh": -1.76}, "inner": {"is": "shallow", "depth_Å": 0.69, "eV_against_the_top_on_the_structures_mesh": -0.41}}}, "from the shallow state to the deep state": {"route": "PET-MAD's route has 5 saddles, of which DFT tried the highest 2.", "inward": {"barrier_eV": {"rev-vdW-DF2": 2.11, "RPBE": 1.9, "BEEF-vdW": 1.92, "r²SCAN+rVV10": 2.23, "range": "0.33 eV, 16% of their mean size"}, "rev-vdW-DF2_zero_point_change_to_the_top_eV": -0.02, "rev-vdW-DF2_prefactor_at_300_°C_per_s": "8.0e+12", "log10_rate_constant_per_s": {"rev-vdW-DF2": [-9.3, -5.4, -2.7], "RPBE": [-7.1, -3.6, -1.1], "BEEF-vdW": [-7.4, -3.8, -1.3], "r²SCAN+rVV10": [-10.7, -6.5, -3.6], "range": [3.6, 2.9, 2.5]}}, "outward": {"barrier_eV": {"rev-vdW-DF2": 1.65, "RPBE": 1.41, "BEEF-vdW": 1.41, "r²SCAN+rVV10": 1.63, "range": "0.24 eV, 16% of their mean size"}, "rev-vdW-DF2_zero_point_change_to_the_top_eV": 0.0, "rev-vdW-DF2_prefactor_at_300_°C_per_s": "5.8e+12", "log10_rate_constant_per_s": {"rev-vdW-DF2": [-4.8, -1.7, 0.4], "RPBE": [-2.3, 0.4, 2.2], "BEEF-vdW": [-2.3, 0.3, 2.2], "r²SCAN+rVV10": [-4.6, -1.6, 0.6], "range": [2.5, 2.1, 1.8]}}, "top_in_rev-vdW-DF2": {"depth_Å": 1.8, "height_over_the_clean_face's_outermost_atoms_Å": -1.92, "nearest_neighbours_Å": {"Rh": [1.79, 1.8, 1.8]}, "nearest_other_guest_Å": 3.51, "bader_charge_e": -0.73, "largest_move_of_a_film_atom_Å": 0.26, "strain_energy_of_the_film_without_its_guests_on_the_structures_mesh_eV": 1.88, "wavenumbers_cm-1": "731 766", "it_and_its_neighbours_Å": "N 0.00 0.00 -1.92; Rh 1.53 -0.89 -2.21; Rh -1.57 -0.86 -2.13; Rh -0.04 1.79 -2.13; N 1.32 -0.76 1.25; N -2.75 1.59 1.17"}, "minima_on_its_two_sides_in_rev-vdW-DF2": {"outer": {"is": "shallow", "depth_Å": 0.94, "eV_against_the_top_on_the_structures_mesh": -1.54}, "inner": {"is": "deep", "depth_Å": 2.66, "eV_against_the_top_on_the_structures_mesh": -1.47}}}}, "run_times": ["rev-vdW-DF2 single points on a crystal at several volumes in VASP (1 atoms): 361 s on 16 vCPUs (AMD EPYC).", "RPBE single points on a crystal at several volumes in VASP (1 atoms): 28 s on 16 vCPUs (Intel Xeon).", "BEEF-vdW single points on a crystal at several volumes in VASP (1 atoms): 242 s on 16 vCPUs (Intel Xeon).", "r²SCAN+rVV10 single points on a crystal at several volumes in VASP (1 atoms): 82 s on 16 vCPUs (AMD EPYC).", "a search with the learned potential PET-MAD, 9 runs (54 to 57 atoms): 4 to 3,514 s each on 16 vCPUs (AMD EPYC, Intel Xeon).", "rev-vdW-DF2 relaxation of a slab in VASP, with the learned potential PET-MAD choosing the steps, 15 runs (54 to 57 atoms): 910 to 2,237 s each on 16 vCPUs (AMD EPYC, Intel Xeon).", "rev-vdW-DF2 single point on a slab in VASP, with Bader's charges by critic2, 7 runs (54 to 57 atoms): 608 to 1,249 s each on 16 vCPUs (AMD EPYC).", "RPBE, BEEF-vdW and r²SCAN+rVV10 single points on a slab in VASP, 6 runs (54 to 57 atoms): 2,144 to 5,441 s each on 16 vCPUs (AMD EPYC, Intel Xeon).", "rev-vdW-DF2 test for spin in VASP (54 atoms): 7,492 s on 16 vCPUs (AMD EPYC).", "rev-vdW-DF2 test for spin, force constants of a guest, and single point without it in VASP, 5 runs (57 atoms): 3,065 to 5,826 s each on 16 vCPUs (AMD EPYC).", "rev-vdW-DF2 search for a saddle in VASP, with the learned potential PET-MAD choosing the steps, 5 runs (57 atoms): 1,676 to 2,658 s each on 16 vCPUs (AMD EPYC, Intel Xeon).", "rev-vdW-DF2 relaxations from a saddle's two sides in VASP, with the learned potential PET-MAD choosing the steps, 2 runs (57 atoms): 3,377 to 4,462 s each on 16 vCPUs (Intel Xeon).", "rev-vdW-DF2 relaxation of a molecule, and its single points in four functionals, in VASP, 2 runs (2 to 4 atoms): 132 to 197 s each on 16 vCPUs (AMD EPYC, Intel Xeon)."]}